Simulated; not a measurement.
{"material": "amorphous Al₀.₇Ti₀.₃O₁.₆₅ on GaN", "family": "amorphous insulators on GaN and silicon carbide", "design": {"channel": "GaN", "host": "Al", "guest": "Ti", "share": 0.3, "nitrogen": 0}, "what": "one periodic stack of amorphous Al₀.₇Ti₀.₃O₁.₆₅ and GaN(0001), with two interfaces", "formula": "Al32Ga120Ti14H18N120O85", "method": "Quenched from the melt with the learned potential PET-MAD, and partly relaxed in r²SCAN with the channel's inner planes held. The barriers use this stack's line-up, HSE06 edges for the channel, and dielectric-dependent PBE0 edges for the vibrating glass. The channel is two mirrored halves, whose backs are capped with hydrogen and face each other across a gap.", "check_against_measurements": {"summary": "Barriers for holes were compared with 18 photoemission values from three groups, mostly of simple oxides on GaN. A change of insulator within one group's values was 0.63 eV off, against 1.03 eV for predicting no change, but among the metal oxides alone it was hardly better than predicting no change. Barriers for electrons failed the same check (1.6 eV off, no better than no change), and oxynitrides, the interface's own dipole and the other properties are unchecked.", "properties": {"barrier for holes": {"bar": "missed, with an error in a change of 0.63 eV, where 0.5 was allowed and predicting no change gives 1.03", "least_change_taken_as_resolved": "0.65 eV"}}, "failed": {"barrier for electrons": "an error in a change of 1.63 eV, against a bar of 0.50 and 1.60 for predicting no change"}}, "known_limit": "Against 12 measured cases on GaN and SiC, ten of this method's conduction edges were within about 0.8 eV, as often high as low. MgO's was about 3 eV too low, and that of an oxide of Al and Ti 1.5 eV too high. So a change in the barrier for electrons between insulators was no better than predicting none.", "caveats": ["By our own rule, a cell is partly crystallised if its cations' strongest Bragg peak is over half a perfect crystal's. Glassy ones have 0.15 to 0.4 of it, and some lie between.", "The hybrid's gaps of these glasses can miss those of real films by about 2 eV either way. Silica's is 9.9 eV against a measured 8.9 (Afanas'ev and Stesmans, 2000), and MgO's barriers on GaN are 2.3 eV for holes and 0.1 for electrons, against a measured 1.2 and 2.8 (Supardan and colleagues, 2019)."], "why_null": "On GaN, this method put the conduction edge about 3 eV too low for MgO, and 1.5 eV too high for an oxide of Al and Ti, so it gives no barrier for electrons for insulators like those.", "against_photoemission": "This very pair wasn't compared. In the check's Al₀.₆₄Ti₀.₃₆O₁.₆₈ on GaN, the insulator's conduction edge over the channel's valence edge is 1.55 eV above one group's measured value, and the barrier for holes is 0.66 eV above one group's measured value. This design may miss by another amount.", "quench_ps": 13.8, "partly_crystallised": false, "strongest_bragg_peak_of_the_cations": 0.154, "barriers_ev": {"electrons": null, "holes": 1.5}, "r2scan_gap_at_one_k_point_ev": 1.814, "largest_force_left_ev_angstrom": 0.086, "structure_from_learned_potential": {"lattice_angstrom": [[9.567, 5.524, 0.0], [-9.567, 5.524, 0.0], [0.0, 0.0, 45.878]], "sites_fractional": [["Ga", 0.0037, 0.5022, 0.6145], ["Ga", 0.1707, 0.8455, 0.6133], ["Ga", 0.0054, 0.003, 0.6121], ["Ga", 0.1706, 0.334, 0.6088], ["Ga", 0.3444, 0.672, 0.61], ["Ga", 0.3382, 0.167, 0.6128], ["Ga", 0.5048, 0.5031, 0.6104], ["Ga", 0.6697, 0.8377, 0.61], ["Ga", 0.502, 0.9986, 0.6126], ["Ga", 0.6675, 0.3353, 0.6106], ["Ga", 0.8362, 0.6706, 0.6097], ["Ga", 0.8354, 0.1676, 0.611], ["N", 0.1703, 0.6718, 0.6008], ["N", 0.3396, 0.0052, 0.5975], ["N", 0.1723, 0.166, 0.5975], ["N", 0.3376, 0.5018, 0.5961], ["N", 0.5059, 0.8376, 0.5957], ["N", 0.5022, 0.3348, 0.5976], ["N", 0.6681, 0.6694, 0.5971], ["N", 0.8393, 0.0045, 0.5968], ["N", 0.6685, 0.1688, 0.598], ["N", 0.8379, 0.5014, 0.5984], ["N", 0.0009, 0.8366, 0.5968], ["N", 0.0027, 0.337, 0.5982], ["Ga", 0.1667, 0.6676, 0.5563], ["Ga", 0.3344, 0.0009, 0.5554], ["Ga", 0.1676, 0.1657, 0.555], ["Ga", 0.3343, 0.5006, 0.5542], ["Ga", 0.5009, 0.8343, 0.5542], ["Ga", 0.4997, 0.3329, 0.5549], ["Ga", 0.6667, 0.6673, 0.5546], ["Ga", 0.8346, 0.0008, 0.5548], ["Ga", 0.6661, 0.1659, 0.5553], ["Ga", 0.8343, 0.5, 0.5553], ["Ga", 0.0007, 0.8346, 0.5548], ["Ga", 0.9998, 0.3341, 0.5552], ["N", 0.0, 0.5, 0.541], ["N", 0.1667, 0.8333, 0.541], ["N", 0.0, 0.0, 0.541], ["N", 0.1667, 0.3333, 0.541], ["N", 0.3333, 0.6667, 0.541], ["N", 0.3333, 0.1667, 0.541], ["N", 0.5, 0.5, 0.541], ["N", 0.6667, 0.8333, 0.541], ["N", 0.5, 0.0, 0.541], ["N", 0.6667, 0.3333, 0.541], ["N", 0.8333, 0.6667, 0.541], ["N", 0.8333, 0.1667, 0.541], ["Ga", 0.0, 0.5, 0.4983], ["Ga", 0.1667, 0.8333, 0.4983], ["Ga", 0.0, 0.0, 0.4983], ["Ga", 0.1667, 0.3333, 0.4983], ["Ga", 0.3333, 0.6667, 0.4983], ["Ga", 0.3333, 0.1667, 0.4983], ["Ga", 0.5, 0.5, 0.4983], ["Ga", 0.6667, 0.8333, 0.4983], ["Ga", 0.5, 0.0, 0.4983], ["Ga", 0.6667, 0.3333, 0.4983], ["Ga", 0.8333, 0.6667, 0.4983], ["Ga", 0.8333, 0.1667, 0.4983], ["N", 0.1667, 0.6667, 0.4844], ["N", 0.3333, 1.0, 0.4844], ["N", 0.1667, 0.1667, 0.4844], ["N", 0.3333, 0.5, 0.4844], ["N", 0.5, 0.8333, 0.4844], ["N", 0.5, 0.3333, 0.4844], ["N", 0.6667, 0.6667, 0.4844], ["N", 0.8333, 1.0, 0.4844], ["N", 0.6667, 0.1667, 0.4844], ["N", 0.8333, 0.5, 0.4844], ["N", 0.0, 0.8333, 0.4844], ["N", 1.0, 0.3333, 0.4844], ["Ga", 0.1667, 0.6667, 0.4417], ["Ga", 0.3333, 1.0, 0.4417], ["Ga", 0.1667, 0.1667, 0.4417], ["Ga", 0.3333, 0.5, 0.4417], ["Ga", 0.5, 0.8333, 0.4417], ["Ga", 0.5, 0.3333, 0.4417], ["Ga", 0.6667, 0.6667, 0.4417], ["Ga", 0.8333, 1.0, 0.4417], ["Ga", 0.6667, 0.1667, 0.4417], ["Ga", 0.8333, 0.5, 0.4417], ["Ga", 0.0, 0.8333, 0.4417], ["Ga", 1.0, 0.3333, 0.4417], ["N", 0.0, 0.5, 0.4278], ["N", 0.1667, 0.8333, 0.4278], ["N", 0.0, 0.0, 0.4278], ["N", 0.1667, 0.3333, 0.4278], ["N", 0.3333, 0.6667, 0.4278], ["N", 0.3333, 0.1667, 0.4278], ["N", 0.5, 0.5, 0.4278], ["N", 0.6667, 0.8333, 0.4278], ["N", 0.5, 0.0, 0.4278], ["N", 0.6667, 0.3333, 0.4278], ["N", 0.8333, 0.6667, 0.4278], ["N", 0.8333, 0.1667, 0.4278], ["Ga", 0.0, 0.5, 0.3851], ["Ga", 0.1667, 0.8333, 0.3851], ["Ga", 0.0, 0.0, 0.3851], ["Ga", 0.1667, 0.3333, 0.3851], ["Ga", 0.3333, 0.6667, 0.3851], ["Ga", 0.3333, 0.1667, 0.3851], ["Ga", 0.5, 0.5, 0.3851], ["Ga", 0.6667, 0.8333, 0.3851], ["Ga", 0.5, 0.0, 0.3851], ["Ga", 0.6667, 0.3333, 0.3851], ["Ga", 0.8333, 0.6667, 0.3851], ["Ga", 0.8333, 0.1667, 0.3851], ["N", 0.1667, 0.6667, 0.3712], ["N", 0.3333, 1.0, 0.3712], ["N", 0.1667, 0.1667, 0.3712], ["N", 0.3333, 0.5, 0.3712], ["N", 0.5, 0.8333, 0.3712], ["N", 0.5, 0.3333, 0.3712], ["N", 0.6667, 0.6667, 0.3712], ["N", 0.8333, 1.0, 0.3712], ["N", 0.6667, 0.1667, 0.3712], ["N", 0.8333, 0.5, 0.3712], ["N", 0.0, 0.8333, 0.3712], ["N", 1.0, 0.3333, 0.3712], ["H", 0.3333, 1.0, 0.3489], ["H", 0.1667, 0.1667, 0.3489], ["H", 0.3333, 0.5, 0.3489], ["H", 0.5, 0.8333, 0.3489], ["H", 0.6667, 0.6667, 0.3489], ["H", 0.6667, 0.1667, 0.3489], ["H", 0.8333, 0.5, 0.3489], ["H", 0.0, 0.8333, 0.3489], ["H", 1.0, 0.3333, 0.3489], ["Ga", 0.0026, 0.5049, 0.001], ["Ga", 0.1682, 0.8314, 0.0008], ["Ga", 0.0013, 0.9913, 0.9986], ["Ga", 0.166, 0.3254, 0.0014], ["Ga", 0.3348, 0.6701, 0.9995], ["Ga", 0.3344, 0.1621, 0.0026], ["Ga", 0.4927, 0.5037, 0.9975], ["Ga", 0.6682, 0.8306, 0.9986], ["Ga", 0.5034, 0.9977, 0.0011], ["Ga", 0.666, 0.3335, 0.0004], ["Ga", 0.8318, 0.6632, 0.9997], ["Ga", 0.8398, 0.1749, 0.9973], ["N", 0.1694, 0.6666, 0.0149], ["N", 0.3363, 0.9972, 0.015], ["N", 0.1652, 0.1575, 0.0149], ["N", 0.3275, 0.4989, 0.0142], ["N", 0.504, 0.8329, 0.0142], ["N", 0.499, 0.3368, 0.0123], ["N", 0.6624, 0.6632, 0.0136], ["N", 0.8368, 0.0027, 0.0107], ["N", 0.6711, 0.1685, 0.0137], ["N", 0.8304, 0.4966, 0.0146], ["N", 0.0004, 0.8293, 0.0146], ["N", 0.0037, 0.3357, 0.0139], ["Ga", 0.1674, 0.6665, 0.0568], ["Ga", 0.3336, 0.9989, 0.0572], ["Ga", 0.1658, 0.1647, 0.0571], ["Ga", 0.3328, 0.5002, 0.0564], ["Ga", 0.5005, 0.8328, 0.0565], ["Ga", 0.5005, 0.3352, 0.0561], ["Ga", 0.6658, 0.666, 0.0559], ["Ga", 0.8338, 0.0006, 0.0552], ["Ga", 0.6681, 0.1673, 0.0563], ["Ga", 0.8329, 0.5, 0.0567], ["Ga", 0.0001, 0.8329, 0.0566], ["Ga", 0.0004, 0.3337, 0.0564], ["N", 0.0, 0.5, 0.0706], ["N", 0.1667, 0.8333, 0.0706], ["N", 0.0, 0.0, 0.0706], ["N", 0.1667, 0.3333, 0.0706], ["N", 0.3333, 0.6667, 0.0706], ["N", 0.3333, 0.1667, 0.0706], ["N", 0.5, 0.5, 0.0706], ["N", 0.6667, 0.8333, 0.0706], ["N", 0.5, 0.0, 0.0706], ["N", 0.6667, 0.3333, 0.0706], ["N", 0.8333, 0.6667, 0.0706], ["N", 0.8333, 0.1667, 0.0706], ["Ga", 0.0, 0.5, 0.1132], ["Ga", 0.1667, 0.8333, 0.1132], ["Ga", 0.0, 0.0, 0.1132], ["Ga", 0.1667, 0.3333, 0.1132], ["Ga", 0.3333, 0.6667, 0.1132], ["Ga", 0.3333, 0.1667, 0.1132], ["Ga", 0.5, 0.5, 0.1132], ["Ga", 0.6667, 0.8333, 0.1132], ["Ga", 0.5, 0.0, 0.1132], ["Ga", 0.6667, 0.3333, 0.1132], ["Ga", 0.8333, 0.6667, 0.1132], ["Ga", 0.8333, 0.1667, 0.1132], ["N", 0.1667, 0.6667, 0.1272], ["N", 0.3333, 1.0, 0.1272], ["N", 0.1667, 0.1667, 0.1272], ["N", 0.3333, 0.5, 0.1272], ["N", 0.5, 0.8333, 0.1272], ["N", 0.5, 0.3333, 0.1272], ["N", 0.6667, 0.6667, 0.1272], ["N", 0.8333, 1.0, 0.1272], ["N", 0.6667, 0.1667, 0.1272], ["N", 0.8333, 0.5, 0.1272], ["N", 0.0, 0.8333, 0.1272], ["N", 1.0, 0.3333, 0.1272], ["Ga", 0.1667, 0.6667, 0.1698], ["Ga", 0.3333, 1.0, 0.1698], ["Ga", 0.1667, 0.1667, 0.1698], ["Ga", 0.3333, 0.5, 0.1698], ["Ga", 0.5, 0.8333, 0.1698], ["Ga", 0.5, 0.3333, 0.1698], ["Ga", 0.6667, 0.6667, 0.1698], ["Ga", 0.8333, 1.0, 0.1698], ["Ga", 0.6667, 0.1667, 0.1698], ["Ga", 0.8333, 0.5, 0.1698], ["Ga", 0.0, 0.8333, 0.1698], ["Ga", 1.0, 0.3333, 0.1698], ["N", 0.0, 0.5, 0.1838], ["N", 0.1667, 0.8333, 0.1838], ["N", 0.0, 0.0, 0.1838], ["N", 0.1667, 0.3333, 0.1838], ["N", 0.3333, 0.6667, 0.1838], ["N", 0.3333, 0.1667, 0.1838], ["N", 0.5, 0.5, 0.1838], ["N", 0.6667, 0.8333, 0.1838], ["N", 0.5, 0.0, 0.1838], ["N", 0.6667, 0.3333, 0.1838], ["N", 0.8333, 0.6667, 0.1838], ["N", 0.8333, 0.1667, 0.1838], ["Ga", 0.0, 0.5, 0.2264], ["Ga", 0.1667, 0.8333, 0.2264], ["Ga", 0.0, 0.0, 0.2264], ["Ga", 0.1667, 0.3333, 0.2264], ["Ga", 0.3333, 0.6667, 0.2264], ["Ga", 0.3333, 0.1667, 0.2264], ["Ga", 0.5, 0.5, 0.2264], ["Ga", 0.6667, 0.8333, 0.2264], ["Ga", 0.5, 0.0, 0.2264], ["Ga", 0.6667, 0.3333, 0.2264], ["Ga", 0.8333, 0.6667, 0.2264], ["Ga", 0.8333, 0.1667, 0.2264], ["N", 0.1667, 0.6667, 0.2404], ["N", 0.3333, 1.0, 0.2404], ["N", 0.1667, 0.1667, 0.2404], ["N", 0.3333, 0.5, 0.2404], ["N", 0.5, 0.8333, 0.2404], ["N", 0.5, 0.3333, 0.2404], ["N", 0.6667, 0.6667, 0.2404], ["N", 0.8333, 1.0, 0.2404], ["N", 0.6667, 0.1667, 0.2404], ["N", 0.8333, 0.5, 0.2404], ["N", 0.0, 0.8333, 0.2404], ["N", 1.0, 0.3333, 0.2404], ["H", 0.3333, 1.0, 0.2626], ["H", 0.1667, 0.1667, 0.2626], ["H", 0.3333, 0.5, 0.2626], ["H", 0.5, 0.8333, 0.2626], ["H", 0.6667, 0.6667, 0.2626], ["H", 0.6667, 0.1667, 0.2626], ["H", 0.8333, 0.5, 0.2626], ["H", 0.0, 0.8333, 0.2626], ["H", 1.0, 0.3333, 0.2626], ["O", 0.8632, 0.345, 0.9104], ["O", 0.0172, 0.7132, 0.6939], ["O", 0.7932, 0.8974, 0.8547], ["O", 0.8206, 0.0639, 0.7116], ["O", 0.8221, 0.1719, 0.6521], ["O", 0.035, 0.4694, 0.7172], ["Al", 0.6621, 0.4384, 0.7335], ["O", 0.3013, 0.0717, 0.7577], ["O", 0.4204, 0.6488, 0.8554], ["O", 0.3528, 0.7144, 0.9592], ["Al", 0.4666, 0.6909, 0.8184], ["O", 0.3944, 0.5543, 0.9077], ["O", 0.4082, 0.6694, 0.6474], ["O", 0.7094, 0.879, 0.6493], ["O", 0.3519, 0.9018, 0.8087], ["O", 0.9838, 0.5366, 0.962], ["O", 0.2523, 0.5325, 0.6902], ["Ti", 0.1915, 0.1254, 0.9397], ["O", 0.8754, 0.2447, 0.959], ["Al", 0.7343, 0.5279, 0.8448], ["O", 0.2041, 0.0974, 0.8084], ["O", 0.0229, 0.9682, 0.9578], ["O", 0.0719, 0.2444, 0.7045], ["O", 0.5314, 0.2782, 0.7123], ["Al", 0.9218, 0.2245, 0.921], ["O", 0.8855, 0.6879, 0.8634], ["O", 0.5932, 0.6578, 0.8033], ["Al", 0.9379, 0.7958, 0.9372], ["O", 0.0757, 0.6116, 0.7742], ["Al", 0.5346, 0.4805, 0.7944], ["O", 0.829, 0.6777, 0.6491], ["Al", 0.73, 0.8582, 0.7954], ["O", 0.0421, 0.0989, 0.7606], ["O", 0.1924, 0.8791, 0.8587], ["Al", 0.5235, 0.9769, 0.8248], ["Ti", 0.8352, 0.0118, 0.6702], ["O", 0.0247, 0.8764, 0.7436], ["O", 0.6291, 0.5872, 0.8673], ["O", 0.8595, 0.0495, 0.8063], ["O", 0.6471, 0.8115, 0.9586], ["Al", 0.4222, 0.8112, 0.6709], ["O", 0.3161, 0.3445, 0.8615], ["Ti", 0.2549, 0.4119, 0.9331], ["O", 0.6858, 0.5267, 0.6989], ["O", 0.1796, 0.8174, 0.9614], ["O", 0.79, 0.2862, 0.7033], ["Al", 0.9217, 0.2595, 0.7177], ["O", 0.1714, 0.2693, 0.9629], ["Al", 0.847, 0.3856, 0.9466], ["Al", 0.1324, 0.9994, 0.7731], ["Al", 0.1094, 0.572, 0.6854], ["O", 0.8556, 0.801, 0.7882], ["O", 0.4838, 0.962, 0.6505], ["Al", 0.1788, 0.2092, 0.8864], ["O", 0.8264, 0.6734, 0.9614], ["O", 0.1393, 0.0451, 0.9045], ["Ti", 0.9194, 0.6855, 0.7828], ["O", 0.1019, 0.3096, 0.804], ["Al", 0.4463, 0.5183, 0.8736], ["O", 0.0145, 0.5371, 0.8661], ["Al", 0.8848, 0.0756, 0.846], ["Al", 0.9643, 0.1811, 0.7813], ["Al", 0.3531, 0.5017, 0.6645], ["Al", 0.2242, 0.4033, 0.7159], ["Ti", 0.9928, 0.9941, 0.7239], ["O", 0.925, 0.287, 0.7574], ["O", 0.4385, 0.5216, 0.9598], ["Al", 0.4226, 0.7661, 0.8835], ["O", 0.3026, 0.6384, 0.7999], ["Ti", 0.1765, 0.6831, 0.9383], ["O", 0.8171, 0.0556, 0.9147], ["Al", 0.2507, 0.9751, 0.8245], ["Ti", 0.4237, 0.0906, 0.7305], ["Ti", 0.848, 0.6946, 0.6863], ["Ti", 0.2157, 0.2551, 0.826], ["Al", 0.1813, 0.8662, 0.6815], ["O", 0.024, 0.7196, 0.916], ["O", 0.3573, 0.2079, 0.6546], ["O", 0.6691, 0.3234, 0.9577], ["O", 0.5776, 0.4022, 0.823], ["Ti", 0.5273, 0.3594, 0.6761], ["O", 0.4666, 0.9192, 0.8623], ["O", 0.3574, 0.4222, 0.8053], ["O", 0.5831, 0.8685, 0.8129], ["O", 0.5232, 0.0249, 0.9611], ["Ti", 0.6355, 0.9486, 0.7298], ["O", 0.1167, 0.8413, 0.7963], ["Al", 0.7812, 0.7615, 0.8747], ["O", 0.2688, 0.7537, 0.9008], ["O", 0.6229, 0.1502, 0.8179], ["Ti", 0.053, 0.7056, 0.8771], ["O", 0.9771, 0.4715, 0.656], ["O", 0.0908, 0.2759, 0.9081], ["O", 0.2078, 0.3489, 0.648], ["O", 0.872, 0.2155, 0.8591], ["O", 0.5588, 0.4444, 0.76], ["O", 0.3133, 0.2851, 0.9166], ["O", 0.4452, 0.0899, 0.9071], ["O", 0.527, 0.8332, 0.7017], ["Ti", 0.5037, 0.1503, 0.9427], ["O", 0.8324, 0.5186, 0.7503], ["Al", 0.3634, 0.9894, 0.8763], ["O", 0.6633, 0.3343, 0.6527], ["Al", 0.8698, 0.3605, 0.8713], ["O", 0.3973, 0.1163, 0.8475], ["O", 0.5531, 0.8045, 0.9096], ["O", 0.2448, 0.4463, 0.751], ["O", 0.8425, 0.5763, 0.8123], ["O", 0.0066, 0.0701, 0.6512], ["Al", 0.7238, 0.8903, 0.9243], ["Al", 0.8085, 0.3164, 0.667], ["Al", 0.5747, 0.2515, 0.8368], ["O", 0.1418, 0.0492, 0.6986], ["O", 0.5057, 0.4914, 0.6518], ["O", 0.3421, 0.3623, 0.694], ["O", 0.1566, 0.9205, 0.6475], ["O", 0.3449, 0.1384, 0.9615], ["O", 0.72, 0.3707, 0.8604], ["O", 0.3281, 0.9685, 0.7036], ["Al", 0.2421, 0.4644, 0.7868], ["O", 0.8162, 0.8045, 0.912], ["O", 0.1587, 0.5019, 0.9356], ["Ti", 0.1939, 0.1951, 0.6729], ["O", 0.5498, 0.0413, 0.7436], ["Al", 0.2187, 0.7431, 0.7929], ["O", 0.2362, 0.7413, 0.6731], ["Al", 0.9656, 0.4731, 0.7512], ["Al", 0.4811, 0.6831, 0.941], ["O", 0.86, 0.8681, 0.6956], ["O", 0.0747, 0.1469, 0.8529], ["O", 0.69, 0.8807, 0.7584]]}, "structure_after_r2scan": {"lattice_angstrom": [[9.567, 5.524, 0.0], [-9.567, 5.524, 0.0], [0.0, 0.0, 45.878]], "sites_fractional": [["Ga", 0.0003, 0.5007, 0.6145], ["Ga", 0.1671, 0.8442, 0.6133], ["Ga", 0.0038, 0.0028, 0.6125], ["Ga", 0.1683, 0.334, 0.609], ["Ga", 0.3417, 0.6708, 0.61], ["Ga", 0.3343, 0.1663, 0.6137], ["Ga", 0.502, 0.5023, 0.611], ["Ga", 0.6677, 0.8365, 0.6101], ["Ga", 0.4995, 0.9976, 0.6129], ["Ga", 0.6639, 0.3339, 0.6107], ["Ga", 0.8338, 0.6693, 0.6098], ["Ga", 0.8328, 0.1666, 0.6108], ["N", 0.1677, 0.6707, 0.6008], ["N", 0.3369, 0.0048, 0.5979], ["N", 0.1701, 0.1661, 0.5978], ["N", 0.3357, 0.5012, 0.5961], ["N", 0.504, 0.8369, 0.5958], ["N", 0.4989, 0.3337, 0.5979], ["N", 0.6659, 0.6682, 0.5972], ["N", 0.8377, 0.0037, 0.597], ["N", 0.6659, 0.1679, 0.598], ["N", 0.8348, 0.5001, 0.5984], ["N", 0.9978, 0.8358, 0.5968], ["N", 0.0005, 0.3362, 0.5982], ["Ga", 0.1663, 0.6675, 0.5563], ["Ga", 0.3342, 0.0011, 0.5556], ["Ga", 0.1674, 0.1656, 0.5552], ["Ga", 0.3342, 0.5005, 0.5543], ["Ga", 0.5009, 0.8345, 0.5543], ["Ga", 0.4991, 0.3327, 0.5552], ["Ga", 0.6663, 0.667, 0.5548], ["Ga", 0.8345, 0.0006, 0.5549], ["Ga", 0.6658, 0.166, 0.5553], ["Ga", 0.8339, 0.4998, 0.5553], ["Ga", 0.0001, 0.8344, 0.5549], ["Ga", 0.9997, 0.334, 0.5552], ["N", 0.0, 0.5, 0.541], ["N", 0.1667, 0.8333, 0.541], ["N", 0.0, 0.0, 0.541], ["N", 0.1667, 0.3333, 0.541], ["N", 0.3333, 0.6667, 0.541], ["N", 0.3333, 0.1667, 0.541], ["N", 0.5, 0.5, 0.541], ["N", 0.6667, 0.8333, 0.541], ["N", 0.5, 0.0, 0.541], ["N", 0.6667, 0.3333, 0.541], ["N", 0.8333, 0.6667, 0.541], ["N", 0.8333, 0.1667, 0.541], ["Ga", 0.0, 0.5, 0.4983], ["Ga", 0.1667, 0.8333, 0.4983], ["Ga", 0.0, 0.0, 0.4983], ["Ga", 0.1667, 0.3333, 0.4983], ["Ga", 0.3333, 0.6667, 0.4983], ["Ga", 0.3333, 0.1667, 0.4983], ["Ga", 0.5, 0.5, 0.4983], ["Ga", 0.6667, 0.8333, 0.4983], ["Ga", 0.5, 0.0, 0.4983], ["Ga", 0.6667, 0.3333, 0.4983], ["Ga", 0.8333, 0.6667, 0.4983], ["Ga", 0.8333, 0.1667, 0.4983], ["N", 0.1667, 0.6667, 0.4844], ["N", 0.3333, 1.0, 0.4844], ["N", 0.1667, 0.1667, 0.4844], ["N", 0.3333, 0.5, 0.4844], ["N", 0.5, 0.8333, 0.4844], ["N", 0.5, 0.3333, 0.4844], ["N", 0.6667, 0.6667, 0.4844], ["N", 0.8333, 1.0, 0.4844], ["N", 0.6667, 0.1667, 0.4844], ["N", 0.8333, 0.5, 0.4844], ["N", 0.0, 0.8333, 0.4844], ["N", 1.0, 0.3333, 0.4844], ["Ga", 0.1667, 0.6667, 0.4417], ["Ga", 0.3333, 1.0, 0.4417], ["Ga", 0.1667, 0.1667, 0.4417], ["Ga", 0.3333, 0.5, 0.4417], ["Ga", 0.5, 0.8333, 0.4417], ["Ga", 0.5, 0.3333, 0.4417], ["Ga", 0.6667, 0.6667, 0.4417], ["Ga", 0.8333, 1.0, 0.4417], ["Ga", 0.6667, 0.1667, 0.4417], ["Ga", 0.8333, 0.5, 0.4417], ["Ga", 0.0, 0.8333, 0.4417], ["Ga", 1.0, 0.3333, 0.4417], ["N", 0.0, 0.5, 0.4278], ["N", 0.1667, 0.8333, 0.4278], ["N", 0.0, 0.0, 0.4278], ["N", 0.1667, 0.3333, 0.4278], ["N", 0.3333, 0.6667, 0.4278], ["N", 0.3333, 0.1667, 0.4278], ["N", 0.5, 0.5, 0.4278], ["N", 0.6667, 0.8333, 0.4278], ["N", 0.5, 0.0, 0.4278], ["N", 0.6667, 0.3333, 0.4278], ["N", 0.8333, 0.6667, 0.4278], ["N", 0.8333, 0.1667, 0.4278], ["Ga", 0.0, 0.5, 0.3851], ["Ga", 0.1667, 0.8333, 0.3851], ["Ga", 0.0, 0.0, 0.3851], ["Ga", 0.1667, 0.3333, 0.3851], ["Ga", 0.3333, 0.6667, 0.3851], ["Ga", 0.3333, 0.1667, 0.3851], ["Ga", 0.5, 0.5, 0.3851], ["Ga", 0.6667, 0.8333, 0.3851], ["Ga", 0.5, 0.0, 0.3851], ["Ga", 0.6667, 0.3333, 0.3851], ["Ga", 0.8333, 0.6667, 0.3851], ["Ga", 0.8333, 0.1667, 0.3851], ["N", 0.1667, 0.6667, 0.3712], ["N", 0.3333, 1.0, 0.3712], ["N", 0.1667, 0.1667, 0.3712], ["N", 0.3333, 0.5, 0.3712], ["N", 0.5, 0.8333, 0.3712], ["N", 0.5, 0.3333, 0.3712], ["N", 0.6667, 0.6667, 0.3712], ["N", 0.8333, 1.0, 0.3712], ["N", 0.6667, 0.1667, 0.3712], ["N", 0.8333, 0.5, 0.3712], ["N", 0.0, 0.8333, 0.3712], ["N", 1.0, 0.3333, 0.3712], ["H", 0.3333, 1.0, 0.3489], ["H", 0.1667, 0.1667, 0.3489], ["H", 0.3333, 0.5, 0.3489], ["H", 0.5, 0.8333, 0.3489], ["H", 0.6667, 0.6667, 0.3489], ["H", 0.6667, 0.1667, 0.3489], ["H", 0.8333, 0.5, 0.3489], ["H", 0.0, 0.8333, 0.3489], ["H", 1.0, 0.3333, 0.3489], ["Ga", 0.0008, 0.5043, 0.0011], ["Ga", 0.1668, 0.8308, 0.0007], ["Ga", 0.9992, 0.9903, 0.9988], ["Ga", 0.1647, 0.3246, 0.0014], ["Ga", 0.3324, 0.669, 0.9995], ["Ga", 0.3326, 0.1616, 0.0028], ["Ga", 0.4911, 0.5031, 0.9975], ["Ga", 0.6658, 0.8298, 0.9987], ["Ga", 0.5018, 0.9976, 0.0012], ["Ga", 0.6639, 0.333, 0.0005], ["Ga", 0.8298, 0.6624, 0.9998], ["Ga", 0.8382, 0.1752, 0.9976], ["N", 0.1678, 0.6661, 0.0149], ["N", 0.335, 0.9969, 0.015], ["N", 0.1635, 0.1567, 0.0149], ["N", 0.326, 0.4981, 0.0142], ["N", 0.5019, 0.8323, 0.0141], ["N", 0.4973, 0.3363, 0.0125], ["N", 0.6609, 0.6629, 0.0136], ["N", 0.8351, 0.0024, 0.0106], ["N", 0.6694, 0.168, 0.0138], ["N", 0.829, 0.4959, 0.0147], ["N", 0.999, 0.8286, 0.0146], ["N", 0.003, 0.3356, 0.0139], ["Ga", 0.1672, 0.6665, 0.0569], ["Ga", 0.3334, 0.9988, 0.0571], ["Ga", 0.1656, 0.1648, 0.0571], ["Ga", 0.3326, 0.5003, 0.0564], ["Ga", 0.5003, 0.8329, 0.0564], ["Ga", 0.5004, 0.3353, 0.0561], ["Ga", 0.6655, 0.6659, 0.0559], ["Ga", 0.8335, 0.0006, 0.0552], ["Ga", 0.6677, 0.1671, 0.0563], ["Ga", 0.8327, 0.4999, 0.0568], ["Ga", 0.9999, 0.8327, 0.0565], ["Ga", 0.0004, 0.3338, 0.0564], ["N", 0.0, 0.5, 0.0706], ["N", 0.1667, 0.8333, 0.0706], ["N", 0.0, 0.0, 0.0706], ["N", 0.1667, 0.3333, 0.0706], ["N", 0.3333, 0.6667, 0.0706], ["N", 0.3333, 0.1667, 0.0706], ["N", 0.5, 0.5, 0.0706], ["N", 0.6667, 0.8333, 0.0706], ["N", 0.5, 0.0, 0.0706], ["N", 0.6667, 0.3333, 0.0706], ["N", 0.8333, 0.6667, 0.0706], ["N", 0.8333, 0.1667, 0.0706], ["Ga", 0.0, 0.5, 0.1132], ["Ga", 0.1667, 0.8333, 0.1132], ["Ga", 0.0, 0.0, 0.1132], ["Ga", 0.1667, 0.3333, 0.1132], ["Ga", 0.3333, 0.6667, 0.1132], ["Ga", 0.3333, 0.1667, 0.1132], ["Ga", 0.5, 0.5, 0.1132], ["Ga", 0.6667, 0.8333, 0.1132], ["Ga", 0.5, 0.0, 0.1132], ["Ga", 0.6667, 0.3333, 0.1132], ["Ga", 0.8333, 0.6667, 0.1132], ["Ga", 0.8333, 0.1667, 0.1132], ["N", 0.1667, 0.6667, 0.1272], ["N", 0.3333, 1.0, 0.1272], ["N", 0.1667, 0.1667, 0.1272], ["N", 0.3333, 0.5, 0.1272], ["N", 0.5, 0.8333, 0.1272], ["N", 0.5, 0.3333, 0.1272], ["N", 0.6667, 0.6667, 0.1272], ["N", 0.8333, 1.0, 0.1272], ["N", 0.6667, 0.1667, 0.1272], ["N", 0.8333, 0.5, 0.1272], ["N", 0.0, 0.8333, 0.1272], ["N", 1.0, 0.3333, 0.1272], ["Ga", 0.1667, 0.6667, 0.1698], ["Ga", 0.3333, 1.0, 0.1698], ["Ga", 0.1667, 0.1667, 0.1698], ["Ga", 0.3333, 0.5, 0.1698], ["Ga", 0.5, 0.8333, 0.1698], ["Ga", 0.5, 0.3333, 0.1698], ["Ga", 0.6667, 0.6667, 0.1698], ["Ga", 0.8333, 1.0, 0.1698], ["Ga", 0.6667, 0.1667, 0.1698], ["Ga", 0.8333, 0.5, 0.1698], ["Ga", 0.0, 0.8333, 0.1698], ["Ga", 1.0, 0.3333, 0.1698], ["N", 0.0, 0.5, 0.1838], ["N", 0.1667, 0.8333, 0.1838], ["N", 0.0, 0.0, 0.1838], ["N", 0.1667, 0.3333, 0.1838], ["N", 0.3333, 0.6667, 0.1838], ["N", 0.3333, 0.1667, 0.1838], ["N", 0.5, 0.5, 0.1838], ["N", 0.6667, 0.8333, 0.1838], ["N", 0.5, 0.0, 0.1838], ["N", 0.6667, 0.3333, 0.1838], ["N", 0.8333, 0.6667, 0.1838], ["N", 0.8333, 0.1667, 0.1838], ["Ga", 0.0, 0.5, 0.2264], ["Ga", 0.1667, 0.8333, 0.2264], ["Ga", 0.0, 0.0, 0.2264], ["Ga", 0.1667, 0.3333, 0.2264], ["Ga", 0.3333, 0.6667, 0.2264], ["Ga", 0.3333, 0.1667, 0.2264], ["Ga", 0.5, 0.5, 0.2264], ["Ga", 0.6667, 0.8333, 0.2264], ["Ga", 0.5, 0.0, 0.2264], ["Ga", 0.6667, 0.3333, 0.2264], ["Ga", 0.8333, 0.6667, 0.2264], ["Ga", 0.8333, 0.1667, 0.2264], ["N", 0.1667, 0.6667, 0.2404], ["N", 0.3333, 1.0, 0.2404], ["N", 0.1667, 0.1667, 0.2404], ["N", 0.3333, 0.5, 0.2404], ["N", 0.5, 0.8333, 0.2404], ["N", 0.5, 0.3333, 0.2404], ["N", 0.6667, 0.6667, 0.2404], ["N", 0.8333, 1.0, 0.2404], ["N", 0.6667, 0.1667, 0.2404], ["N", 0.8333, 0.5, 0.2404], ["N", 0.0, 0.8333, 0.2404], ["N", 1.0, 0.3333, 0.2404], ["H", 0.3333, 1.0, 0.2626], ["H", 0.1667, 0.1667, 0.2626], ["H", 0.3333, 0.5, 0.2626], ["H", 0.5, 0.8333, 0.2626], ["H", 0.6667, 0.6667, 0.2626], ["H", 0.6667, 0.1667, 0.2626], ["H", 0.8333, 0.5, 0.2626], ["H", 0.0, 0.8333, 0.2626], ["H", 1.0, 0.3333, 0.2626], ["O", 0.8545, 0.3419, 0.9106], ["O", 0.013, 0.7036, 0.6937], ["O", 0.7847, 0.8961, 0.8556], ["O", 0.816, 0.0606, 0.7113], ["O", 0.8169, 0.1694, 0.6518], ["O", 0.027, 0.4677, 0.7176], ["Al", 0.6508, 0.4378, 0.734], ["O", 0.2902, 0.067, 0.7579], ["O", 0.4113, 0.6488, 0.856], ["O", 0.3463, 0.7084, 0.9593], ["Al", 0.4553, 0.6905, 0.8189], ["O", 0.3898, 0.5516, 0.9082], ["O", 0.4055, 0.6688, 0.6474], ["O", 0.7034, 0.8751, 0.6495], ["O", 0.3395, 0.899, 0.809], ["O", 0.981, 0.5363, 0.9622], ["O", 0.2455, 0.5373, 0.6901], ["Ti", 0.1849, 0.1217, 0.9397], ["O", 0.8722, 0.2475, 0.9595], ["Al", 0.7232, 0.5246, 0.8458], ["O", 0.1916, 0.093, 0.8085], ["O", 0.0185, 0.9648, 0.9579], ["O", 0.0673, 0.2524, 0.7036], ["O", 0.5213, 0.2765, 0.7128], ["Al", 0.9163, 0.2247, 0.9218], ["O", 0.8752, 0.6835, 0.8642], ["O", 0.5812, 0.6568, 0.8036], ["Al", 0.9306, 0.7925, 0.9372], ["O", 0.063, 0.6078, 0.775], ["Al", 0.5241, 0.4796, 0.7952], ["O", 0.8236, 0.671, 0.6493], ["Al", 0.7172, 0.8551, 0.7954], ["O", 0.0287, 0.0908, 0.7606], ["O", 0.1811, 0.8753, 0.859], ["Al", 0.5125, 0.9765, 0.8247], ["Ti", 0.8292, 0.0101, 0.67], ["O", 0.0156, 0.8674, 0.7438], ["O", 0.6196, 0.5861, 0.8677], ["O", 0.8479, 0.0452, 0.8065], ["O", 0.6409, 0.8085, 0.9588], ["Al", 0.4175, 0.8095, 0.6706], ["O", 0.3046, 0.3438, 0.8616], ["Ti", 0.2491, 0.41, 0.933], ["O", 0.6792, 0.5253, 0.6994], ["O", 0.1775, 0.8165, 0.9614], ["O", 0.7811, 0.2798, 0.7029], ["Al", 0.9143, 0.258, 0.7175], ["O", 0.1659, 0.2671, 0.9628], ["Al", 0.8418, 0.3864, 0.9467], ["Al", 0.121, 0.9937, 0.7735], ["Al", 0.0987, 0.5749, 0.6856], ["O", 0.8428, 0.7978, 0.7876], ["O", 0.4832, 0.963, 0.6509], ["Al", 0.1695, 0.2074, 0.8864], ["O", 0.8213, 0.6698, 0.9615], ["O", 0.1297, 0.0435, 0.9044], ["Ti", 0.9062, 0.6809, 0.7832], ["O", 0.0907, 0.3046, 0.8038], ["Al", 0.4367, 0.5174, 0.8736], ["O", 0.004, 0.5318, 0.8664], ["Al", 0.874, 0.0725, 0.8461], ["Al", 0.9528, 0.1754, 0.7812], ["Al", 0.3479, 0.5026, 0.6651], ["Al", 0.2154, 0.4115, 0.7163], ["Ti", 0.9784, 0.9816, 0.7246], ["O", 0.9153, 0.2825, 0.7573], ["O", 0.4347, 0.5183, 0.9598], ["Al", 0.4171, 0.7688, 0.8836], ["O", 0.2894, 0.6353, 0.801], ["Ti", 0.1705, 0.68, 0.9382], ["O", 0.8134, 0.0548, 0.9164], ["Al", 0.2389, 0.9724, 0.825], ["Ti", 0.4126, 0.0883, 0.7307], ["Ti", 0.8411, 0.6874, 0.6865], ["Ti", 0.2053, 0.2521, 0.8262], ["Al", 0.1745, 0.8611, 0.6808], ["O", 0.0169, 0.7173, 0.9161], ["O", 0.3505, 0.2072, 0.6557], ["O", 0.6641, 0.3226, 0.958], ["O", 0.5657, 0.4008, 0.8239], ["Ti", 0.5152, 0.3514, 0.6757], ["O", 0.4587, 0.9205, 0.8625], ["O", 0.3459, 0.4198, 0.8056], ["O", 0.5717, 0.8675, 0.8129], ["O", 0.5169, 0.0238, 0.9612], ["Ti", 0.6274, 0.9487, 0.7295], ["O", 0.1038, 0.8373, 0.7968], ["Al", 0.7726, 0.7593, 0.8751], ["O", 0.2627, 0.7533, 0.9008], ["O", 0.6091, 0.1494, 0.8177], ["Ti", 0.0432, 0.701, 0.8772], ["O", 0.9693, 0.4686, 0.6559], ["O", 0.0838, 0.2764, 0.908], ["O", 0.2034, 0.3504, 0.6482], ["O", 0.8597, 0.2112, 0.8591], ["O", 0.5494, 0.4449, 0.7607], ["O", 0.304, 0.2824, 0.9165], ["O", 0.433, 0.0861, 0.9076], ["O", 0.5179, 0.8299, 0.702], ["Ti", 0.4982, 0.1498, 0.9428], ["O", 0.821, 0.5137, 0.7506], ["Al", 0.3517, 0.9859, 0.8768], ["O", 0.6554, 0.3307, 0.6528], ["Al", 0.8586, 0.3562, 0.8715], ["O", 0.3843, 0.1138, 0.8481], ["O", 0.547, 0.8033, 0.9097], ["O", 0.2371, 0.4506, 0.7516], ["O", 0.8297, 0.5739, 0.813], ["O", 0.0011, 0.0694, 0.6516], ["Al", 0.7171, 0.8883, 0.9246], ["Al", 0.8012, 0.313, 0.6668], ["Al", 0.5622, 0.2492, 0.8373], ["O", 0.1299, 0.0521, 0.6997], ["O", 0.4988, 0.4888, 0.6522], ["O", 0.3342, 0.3667, 0.695], ["O", 0.148, 0.9169, 0.6474], ["O", 0.3408, 0.1394, 0.9616], ["O", 0.7083, 0.3668, 0.861], ["O", 0.3147, 0.9668, 0.7038], ["Al", 0.2304, 0.4623, 0.7875], ["O", 0.8093, 0.8024, 0.9123], ["O", 0.1512, 0.4997, 0.9345], ["Ti", 0.182, 0.2002, 0.6752], ["O", 0.5406, 0.04, 0.7433], ["Al", 0.206, 0.7398, 0.7937], ["O", 0.232, 0.741, 0.6718], ["Al", 0.9551, 0.4698, 0.7516], ["Al", 0.4753, 0.6793, 0.9409], ["O", 0.8525, 0.8598, 0.6954], ["O", 0.0645, 0.1448, 0.853], ["O", 0.6811, 0.8806, 0.7582]]}, "definitions": "The barrier for holes is the channel's valence edge less the insulator's, and that for electrons is the insulator's conduction edge less the channel's. By our own rule, the glass's valence edge passes over one filled level for every 20 anions, which in oxides usually puts it 0.2 to 0.7 eV under the highest, and with nitrogen can put it further. Its conduction edge passes over up to as many empty levels that are spread over fewer than ten atoms.", "run_times": ["r²SCAN and HSE06 on the channel's crystal (4 atoms): 11 s on 16 vCPUs (Intel Xeon).", "melt, quench and vibrations of the glass with PET-MAD, 6 runs (114 atoms): 2,612 to 3,048 s each on 4 vCPUs (AMD EPYC).", "r²SCAN relaxation of the glass in the DFT code, 6 runs (114 atoms): 104 to 600 s each on 16 vCPUs (AMD EPYC, Intel Xeon).", "levels of the glass in the DFT code, once with HSE06 and twice with dielectric-dependent PBE0, 6 runs (114 atoms): 201 to 953 s each on 16 vCPUs (AMD EPYC).", "melt and quench of the insulator on the channel with PET-MAD, 10 runs (299 atoms): 693 to 1,829 s each on 16 vCPUs (AMD EPYC, Intel Xeon).", "r²SCAN relaxation of the stack in the DFT code, 10 runs (389 atoms): 298 to 948 s each on 16 vCPUs (AMD EPYC, Intel Xeon)."]}